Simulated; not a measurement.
{"formula": "CdZnTe2", "space_group": "Cm", "property": "point defect", "of": {"defect": "Li on Cd's site", "site": ["Cd", "2a", 0.2449, 0, 0.7371]}, "method": {"name": "r²SCAN+rVV10 supercell at one k-point, searched from several starting structures in PBEsol, corrected for its size, and set against HSE06's band edges", "program": "VASP 6.6.1, with our DFT code for the band edges and the permittivity, and pydefect 0.10.1 for the correction", "known_error": "Twenty-four acceptors' levels were 0.26 eV from measured ones on average, and mostly too deep; formation energies were 0.5 eV off for Schottky and Frenkel pairs, nearly all in halides, and a like calculation of neutral oxygen vacancies was 0.8 eV off."}, "notes": ["Only the nearest neighbours are listed, so longer bonds may be left out.", "The remaining notes are on the crystal's structure and ground state.", "The gap in r²SCAN+rVV10 is typically 20 to 30% too narrow, by our tests.", "With spin–orbit coupling a gap in r²SCAN+rVV10 is usually too narrow, so it needn't be nearer the real one than the gap without."], "caution": "Some of these results are doubtful; see the notes after them.", "structure": {"cell": {"a": 14.74, "b": 4.433, "c": 7.747, "beta": 99.74}, "sites": [["Cd", "2a", 0, 0, 0], ["Cd", "2a", 0.2449, 0, 0.7371], ["Zn", "2a", 0.4938, 0, 0.4858], ["Zn", "2a", 0.7488, 0, 0.2468], ["Te", "2a", 0.1938, 0, 0.0712], ["Te", "2a", 0.4383, 0, 0.7911], ["Te", "2a", 0.6753, 0, 0.5347], ["Te", "2a", 0.9306, 0, 0.3174]], "relaxed_in": "r²SCAN+rVV10", "starting_structure": "a calculated one from the Alexandria database"}, "values": {"host_band_gap_eV": 1.83, "stable_charges": [0, -1], "transition_levels": [{"charges": "0/-1", "above_valence_band_eV": 0.04, "below_conduction_band_eV": 1.79, "kind": "shallow acceptor"}], "formation_energy_with_fermi_level_at_valence_band_top_eV": {"+1": 1.3, "0": 0.82, "-1": 0.86}, "formation_energy_with_fermi_level_in_mid_gap_eV": -0.06, "growth_for_these_energies": {"favours_the_defect": "most", "chemical_potentials_from_elements_at_0_K_eV": {"Li": -1.77, "Cd": -1.03}, "in_equilibrium_with": ["the phases into which the crystal would decompose, in its place", "elemental Te", "solid ZnTe from the Materials Project", "solid Li₂Te from the Materials Project"]}}, "ground_state": {"method": "r²SCAN+rVV10", "program": "our DFT code", "energy_above_hull_meV_per_atom": 8, "magnetic_order": "none"}, "notes_on_the_results": {"notes": ["Charges from +1 to −1 were calculated, in a supercell of 48 atoms whose images lie 11.8 Å apart. There, at one mean-value k-point, away from Γ, VASP relaxed nine defect structures with PBEsol, and then, with r²SCAN+rVV10, the best at each charge that the defect held. A relaxation stops, often at its first step in the second functional, once it is predicted to gain under 4 meV more in the first or 8 meV in the second, and that gain is counted. One that runs out of steps may have up to 50 meV left. The size correction (after Kumagai and Oba) uses a static permittivity of 10.5 to 10.6 by axis. Of two sites it is on the one that is lowest at a charge of −1, by 0.00 eV in PBEsol. Its other charges were started only there, and on another site its levels may differ.", "Aligned by the mean electrostatic potential, HSE06's valence-band top lies 0.24 eV below r²SCAN+rVV10's, and its conduction-band bottom 0.20 eV above r²SCAN+rVV10's, whose gap is 1.39 eV with the supercell's settings. These values leave out spin–orbit coupling, which narrows the ground state's gap by 0.25 eV. Unless it is said below, a deep level stays put while those edges move, so its depth changes by that edge's shift.", "The level (0/−1) is shallow: no deeper state of its hole was found by a search that began in PBEsol, and a hydrogen-like model with a calculated band mass of 0.35 free-electron masses binds it by roughly 0.044 eV. No positive state was found to be stable in the gap (though the crossing (+1/−1) lies only 0.22 eV inside the valence band).", "At a charge of −1, it has 4 Te at 2.71 Å, where Cd had 4 Te at 2.81 Å.", "At a charge of +1 it or the atoms near it can rearrange, but the best such structure that was found misses being stable by 0.48 eV where it comes nearest: it has 4 Te at 2.57 to 2.76 Å, where Cd had 4 Te at 2.81 Å, and lies 0.7 Å off the site, and one Te atom has moved 1.1 Å towards the defect's site.", "These energies put the crystal 8 meV per atom above its competing phases of other formulas, which is within the functional's error, so it is taken as level with them, which narrows the chemical potentials' range or fixes them.", "With the Fermi level less than 0.97 eV below the conduction-band bottom its energy is below zero, so it would form until it had pushed the Fermi level back.", "Another form of this crystal is 4 meV per atom lower, so this one may be unstable to a distortion that this supercell can't hold."]}, "run_times": {"this_property": ["Our DFT code, r²SCAN single point, 2 runs (8 atoms): 8 s (36 k-points) and 20 s (160 k-points) on 4 vCPUs (AMD EPYC).", "Our DFT code, r²SCAN single point with band energies, 3 runs (8 atoms): from 9 s (36 k-points, bands at 11 k-points) to 29 s (36 k-points, bands at 100 k-points) on 4 vCPUs (AMD EPYC), summing to 56 s.", "Our DFT code, HSE06 single point (8 atoms, 72 k-points): 2.2 min on 16 vCPUs (AMD EPYC).", "Our DFT code, r²SCAN DFPT Γ-point phonons, permittivity and Born charges with their ground state (8 atoms, 96 k-points, 432-point k-mesh for the density and further k-points of its own for the field's response): 3.7 min on 16 vCPUs (AMD EPYC).", "pydefect, finite-size charge corrections, 8 runs: 2 to 3 s each on 4 vCPUs (AMD EPYC), summing to 19 s.", "Its runs, timed or not, include those on the perfect crystal, and any on an element, but not those behind its hull of competing phases."]}}